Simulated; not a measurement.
{"formula": "Cs3NdBi2Te6", "space_group": "C2/m", "property": "relaxed structure and formation energy", "method": {"name": "r²SCAN+rVV10", "program": "Our DFT code, and our DFT code for spin–orbit coupling"}, "notes": ["A learned potential took the relaxation's first steps, and DFT finished it. No distortion of lower symmetry was looked for, except any that an order of spins or orbitals brings, so the crystal may be unstable against one.", "The values with spin–orbit coupling rest on a further run, with no atom moved. All the others leave it out. In our tests on four compounds of Pb, formation energies lay 0.12 eV per atom below measured enthalpies on average without the coupling, and 0.03 below with it.", "The hull is built from a list of measured and predicted phases of these elements, in the same method. Most of those were relaxed by a learned potential and then loosely by DFT, which in a few left the potential's cell as it was.", "A label such as Cs1 counts that element's sites, in the structure's order.", "The formation energy is relative to bcc Cs, double hcp Nd, rhombohedral Bi and trigonal Te.", "Our list of phases has no other structure of this formula, so none was compared.", "Nd is calculated as trivalent, with its 4f electrons held in the core, so their moment and levels are left out. Its PAW file is pslibrary's, regenerated with an added f projector that was set by agreement with VASP.", "Without spin–orbit coupling, the gap in r²SCAN+rVV10 of a compound of Pb, Bi or Po can be far wider than the real one, as it is in PbTe and Bi₂Te₃.", "With spin–orbit coupling a gap in r²SCAN+rVV10 is usually too narrow, so it needn't be nearer the real one than the gap without."], "values": {"formation_energy_eV_per_atom": -1.051, "energy_above_hull_meV_per_atom": 6, "band_gap_eV": 2.06, "gap_is_direct": false, "least_direct_gap_eV": 2.18, "density_g_per_cm3": 5.86, "volume_Å3_per_atom": 40.75, "magnetic_order_without_4f_moments": "none", "formation_energy_with_spin_orbit_eV_per_atom": -1.004, "band_gap_with_spin_orbit_eV": 1.34, "least_direct_gap_with_spin_orbit_eV": 1.48, "dimensions_of_bonding": 3, "is_polar": false, "nearest_neighbours_Å": {"Bi–Te": 3.16, "Nd–Te": 3.19, "Cs–Te": 3.78}, "neighbours": {"Cs1": "6 Te (2 at 3.78 and 4 at 3.80 Å)", "Cs2": "6 Te (2 at 3.78, 2 at 3.79 and 2 at 3.80 Å)", "Nd": "6 Te (2 at 3.19 and 4 at 3.20 Å) [NdTe₆ octahedron, angles 87 to 93°]", "Bi": "6 Te at 3.16 Å [BiTe₆ octahedron, angles 86 to 93°]", "Te1": "2 Bi at 3.16 Å, 1 Nd at 3.19 Å and 3 Cs (1 at 3.78 and 2 at 3.79 Å)", "Te2": "2 Bi at 3.16 Å, 1 Nd at 3.20 Å and 3 Cs (1 at 3.78 and 2 at 3.80 Å)"}, "lowest_mixture_of_other_formulas": [{"formula": "CsBiTe2", "space_group": "R-3m", "share_of_atoms": 0.667, "formation_energy_eV_per_atom": -0.742, "structure_is_by_analogy": true}, {"formula": "CsNdTe2", "space_group": "R-3m", "share_of_atoms": 0.333, "formation_energy_eV_per_atom": -1.686, "structure_is_from": "the Materials Project"}], "energy_above_that_mixture_meV_per_atom": 6}, "structure": {"cell": {"a": 7.981, "b": 13.824, "c": 9.256, "beta": 106.71}, "sites": [["Cs", "2a", 0, 0, 0], ["Cs", "4g", 0, 0.3348, 0], ["Nd", "2d", 0, 0.5, 0.5], ["Bi", "4h", 0, 0.1668, 0.5], ["Te", "4i", 0.2281, 0, 0.6946], ["Te", "8j", 0.2336, 0.3316, 0.6955]], "relaxed_in": "r²SCAN+rVV10", "before_relaxation": {"source": "a calculated one from the Alexandria database", "space_group": "C2/m", "cell": {"a": 8.099, "b": 14.026, "c": 9.334, "beta": 106.82}, "sites": [["Cs", "2a", 0, 0, 0], ["Cs", "4g", 0, 0.3337, 0], ["Nd", "2d", 0, 0.5, 0.5], ["Bi", "4h", 0, 0.1666, 0.5], ["Te", "4i", 0.2282, 0, 0.6928], ["Te", "8j", 0.2324, 0.332, 0.6931]]}}, "notes_on_the_results": {"notes": ["Through its 6 Te, Nd shares edges with 6 Bi. Through its 6 Te, Bi shares edges with 3 Nd and 3 Bi. That count leaves out Cs.", "Formation energies here have false steps from one lanthanide to the next. The energy above the hull mostly cancels these steps. These calculations overstate the lanthanides' contraction. In our r²SCAN tests against measured cells, insulators' volumes were typically 2% too large with Pr or Nd and 1 to 2% too small with Dy to Tm, against 0.5% too large with Y, La or Lu.", "No moments survive from a start with parallel spins.", "The band gap is indirect, from the zone-boundary point k = (0, 1, 0.5) to the zone-boundary point k = (0, 0, 0.5). The least direct gap lies at the zone-boundary point k = (0, 0, 0.5). Here k is in the reciprocal axes of the conventional cell.", "The earlier builds can't add it with PAW files that hold 4f electrons in the core. The two runs' gaps are 1.34 eV with the coupling and 2.07 eV without it, and the gap that is given adds that change to the ground state's own."], "on_the_method": {"known_error": "On compounds with a large volume per atom in our tests, it missed measured formation enthalpies by 0.06 eV per atom and volumes by 1.7% on average. Its competing phases and elements may have used any of our builds. Put on one zero, their energies agreed within 0.13 meV per atom in nine of ten, but about one magnetic run in fifty ended in another state."}}, "run_times": {"relaxation_and_ground_state": ["The learned potential PET-OMat, first guess at the structure, which DFT may not use (12 atoms): 8 s on 4 vCPUs (Intel Xeon).", "Our DFT code, r²SCAN+rVV10 single point (12 atoms, 3×3×3 k-mesh, spin-polarised): 47 s on 4 vCPUs (Intel Xeon).", "Our DFT code, r²SCAN+rVV10 relaxation, 2 runs (12 atoms): 7 s (100 k-points, 2 steps) and 41 s (3×3×3 k-mesh, 6 steps) on 16 vCPUs.", "Our DFT code, r²SCAN+rVV10 single point with band energies, 2 runs (12 atoms, 3×3×3 k-mesh): 5 s (bands at 33 k-points) and 11 s (bands at 65 k-points) on 16 vCPUs (AMD EPYC).", "Our DFT code, r²SCAN+rVV10 single point with band energies (12 atoms, 18 k-points, bands at 9 k-points): 54 s on 4 vCPUs (Intel Xeon).", "Our DFT code, r²SCAN+rVV10+SOC single point with band energies (12 atoms, 18 k-points, bands at 9 k-points, with a search for the band edges over many further k-points): 85 s on 4 vCPUs (AMD EPYC).", "Together these used 30 vCPU-minutes."]}}